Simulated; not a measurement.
{"formula": "Cs3K2TcO6", "space_group": "C2/m", "property": "spin–orbit splittings at the band edges", "method": {"name": "r²SCAN with spin–orbit coupling", "program": "dft", "known_error": "In our tests on 11 semiconductors with no atom heavier than tellurium, r²SCAN's split-off energies were typically 5% under the measured ones (in Carrier and Wei, arXiv:cond-mat/0403409), while its gaps are usually too narrow, and its spin splittings have had only one test against measurement (Sakano et al., arXiv:1205.3005)."}, "notes": ["The bands, and so the gap, were made self-consistent with spin–orbit coupling, with no atom moved.", "The crystal has an inversion, which with time reversal keeps every level twofold, so no band's spins are split.", "Coordinates of k are in the reciprocal axes of the conventional cell.", "The remaining notes are on the crystal's structure and ground state.", "The gap in r²SCAN is typically 20 to 30% too narrow, by our tests."], "structure": {"cell": {"a": 6.496, "b": 11.266, "c": 6.667, "beta": 108.09}, "sites": [["Cs", "2a", 0, 0, 0], ["Cs", "4g", 0, 0.3304, 0], ["K", "4h", 0, 0.1665, 0.5], ["Tc", "2d", 0, 0.5, 0.5], ["O", "4i", 0.3198, 0, 0.6787], ["O", "8j", 0.177, 0.3807, 0.6691]], "relaxed_in": "r²SCAN", "starting_structure": "a calculated one from the Alexandria database"}, "values": {"r²SCAN_gap_without_the_coupling_eV": 1.89, "r²SCAN_gap_with_the_coupling_eV": 1.88, "valence_top_at": "near k = (0.28, 0.58, 0.22)", "conduction_bottom_at": "zone-boundary point k = (0, 1, 0)", "valence_spin_splitting_meV": 0, "valence_spin_splitting_coefficient_α_eV_Å": 0, "conduction_spin_splitting_meV": 0, "conduction_spin_splitting_coefficient_α_eV_Å": 0}, "ground_state": {"method": "r²SCAN", "program": "dft", "energy_above_hull_meV_per_atom": 26, "magnetic_order": "none"}, "notes_on_the_results": {"notes": ["Without the coupling, neither edge is a threefold level that lies clear of the other bands, so no split-off energy is given."]}, "run_times": {"this_property": ["r²SCAN+SOC single point with band energies (12 atoms, 36 k-points, with a search for the band edges over many further k-points): 19 s on 16 vCPUs (Intel Xeon)."]}}